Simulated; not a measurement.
{"formula": "La3MgBi5", "space_group": "P6_3/mcm", "property": "shifts of the vibrations at Γ with pressure", "method": {"name": "harmonic modes at Γ, from force constants by displacements in r²SCAN+rVV10, in cells with 2% less and more volume, with the shape and atoms relaxed", "program": "The DFT code, with our own scripts for the modes and their slopes", "known_error": "In our only test on a metal, Sb, the slope was nearly twice the measured one, while in 14 insulators without moments, half of 62 measured slopes, all under 10 cm⁻¹ per GPa, were met within 0.4."}, "notes": ["A Grüneisen parameter is −d ln ν/d ln V, and a slope is that times the frequency over the bulk modulus, both at zero pressure and 0 K.", "Under 50 cm⁻¹ neither a Grüneisen parameter nor a slope counts as a value, since a small error in the forces can change them much.", "In our tests, two codes' Grüneisen parameters differed by up to 0.15 for lines above 170 cm⁻¹, and mostly by up to 0.4 for those from 90 to 150, and none under 90 was compared. For a line near 90 cm⁻¹ that pressure softens fast, they were −5.9 and −4.4.", "In our tests on 20 non-magnetic metals in r²SCAN, 1.5 times the k-points along each axis changed the highest line's Grüneisen parameter by 3% or less in 18, and by 10 and 14% in the other two.", "The k-points can move a metal's low modes far: in our tests a denser mesh raised one by half in one metal, and made a large imaginary one real in another.", "The vibrations are calculated without spin–orbit coupling, which can shift them with such heavy atoms."], "caution": "Some of these results are doubtful; see the notes after them.", "structure": {"cell": {"a": 9.807, "c": 6.537}, "sites": [["La", "6g", 0.38, 0, 0.25], ["Mg", "2b", 0, 0, 0], ["Bi", "4d", "1/3", "2/3", 0], ["Bi", "6g", 0.7349, 0, 0.25]], "relaxed_in": "r²SCAN+rVV10", "starting_structure": "a calculated one from the Materials Project"}, "values": {"highest_mode_slope_cm-1_per_GPa": 7.4, "highest_mode_gruneisen_parameter": 1.77, "least_gruneisen_parameter_of_modes_from_50_cm-1": 1.0, "modes": [{"frequency_cm-1": 30, "symmetry": "A2g", "allowed_in": "neither Raman nor infrared", "gruneisen_parameter": null, "slope_cm-1_per_GPa": null, "kinetic_energy_and_motion": "Bi 62%, La 38%"}, {"frequency_cm-1": 44, "symmetry": "E2u", "allowed_in": "neither Raman nor infrared", "gruneisen_parameter": null, "slope_cm-1_per_GPa": null, "kinetic_energy_and_motion": "Bi 71%, La 25%"}, {"frequency_cm-1": 47, "symmetry": "E1u", "allowed_in": "infrared", "gruneisen_parameter": null, "slope_cm-1_per_GPa": null, "kinetic_energy_and_motion": "Bi 80%, La 15%"}, {"frequency_cm-1": 49, "symmetry": "E2g", "allowed_in": "Raman", "gruneisen_parameter": null, "slope_cm-1_per_GPa": null, "kinetic_energy_and_motion": "Bi 78%, La 22%"}, {"frequency_cm-1": 50, "symmetry": "B2u", "allowed_in": "neither Raman nor infrared", "gruneisen_parameter": null, "slope_cm-1_per_GPa": null, "kinetic_energy_and_motion": "Bi 59%, La 41%"}, {"frequency_cm-1": 51, "symmetry": "E1g", "allowed_in": "Raman", "gruneisen_parameter": 1.2, "slope_cm-1_per_GPa": 1.1, "kinetic_energy_and_motion": "Bi 83%, La 17%"}, {"frequency_cm-1": 53, "symmetry": "B1g", "allowed_in": "neither Raman nor infrared", "gruneisen_parameter": 1.9, "slope_cm-1_per_GPa": 1.8, "kinetic_energy_and_motion": "Bi 100%"}, {"frequency_cm-1": 56, "symmetry": "E2g", "allowed_in": "Raman", "gruneisen_parameter": 2.5, "slope_cm-1_per_GPa": 2.5, "kinetic_energy_and_motion": "Bi 72%, La 28%"}, {"frequency_cm-1": 58, "symmetry": "B1u", "allowed_in": "neither Raman nor infrared", "gruneisen_parameter": 1.2, "slope_cm-1_per_GPa": 1.3, "kinetic_energy_and_motion": "Bi 81%, La 18%"}, {"frequency_cm-1": 59, "symmetry": "A2u", "allowed_in": "infrared", "gruneisen_parameter": 1.9, "slope_cm-1_per_GPa": 2.0, "kinetic_energy_and_motion": "Bi 98%"}, {"frequency_cm-1": 68, "symmetry": "B2g", "allowed_in": "neither Raman nor infrared", "gruneisen_parameter": 1.0, "slope_cm-1_per_GPa": 1.2, "kinetic_energy_and_motion": "Bi 84%, La 16%"}, {"frequency_cm-1": 68, "symmetry": "E1g", "allowed_in": "Raman", "gruneisen_parameter": 1.9, "slope_cm-1_per_GPa": 2.3, "kinetic_energy_and_motion": "Bi 99%"}, {"frequency_cm-1": 69, "symmetry": "E2u", "allowed_in": "neither Raman nor infrared", "gruneisen_parameter": 1.9, "slope_cm-1_per_GPa": 2.4, "kinetic_energy_and_motion": "Bi 95%"}, {"frequency_cm-1": 74, "symmetry": "A2g", "allowed_in": "neither Raman nor infrared", "gruneisen_parameter": 3.4, "slope_cm-1_per_GPa": 4.5, "kinetic_energy_and_motion": "Bi 100%; stretches Bi–Bi"}, {"frequency_cm-1": 74, "symmetry": "E1u", "allowed_in": "infrared", "gruneisen_parameter": 1.8, "slope_cm-1_per_GPa": 2.3, "kinetic_energy_and_motion": "Bi 79%, La 19%"}, {"frequency_cm-1": 77, "symmetry": "E2g", "allowed_in": "Raman", "gruneisen_parameter": 2.0, "slope_cm-1_per_GPa": 2.7, "kinetic_energy_and_motion": "Bi 88%"}, {"frequency_cm-1": 78, "symmetry": "A1g", "allowed_in": "Raman", "gruneisen_parameter": 1.4, "slope_cm-1_per_GPa": 1.9, "kinetic_energy_and_motion": "Bi 90%"}, {"frequency_cm-1": 79, "symmetry": "B1u", "allowed_in": "neither Raman nor infrared", "gruneisen_parameter": 3.7, "slope_cm-1_per_GPa": 5.2, "kinetic_energy_and_motion": "Bi 94%; stretches Bi–Bi"}, {"frequency_cm-1": 95, "symmetry": "E2u", "allowed_in": "neither Raman nor infrared", "gruneisen_parameter": 2.3, "slope_cm-1_per_GPa": 3.9, "kinetic_energy_and_motion": "La 69%, Bi 27%"}, {"frequency_cm-1": 96, "symmetry": "A2u", "allowed_in": "infrared", "gruneisen_parameter": 2.2, "slope_cm-1_per_GPa": 3.7, "kinetic_energy_and_motion": "La 71%, Bi 27%"}, {"frequency_cm-1": 102, "symmetry": "E2g", "allowed_in": "Raman", "gruneisen_parameter": 2.3, "slope_cm-1_per_GPa": 4.2, "kinetic_energy_and_motion": "La 71%, Bi 29%"}, {"frequency_cm-1": 102, "symmetry": "A1g", "allowed_in": "Raman", "gruneisen_parameter": 2.4, "slope_cm-1_per_GPa": 4.3, "kinetic_energy_and_motion": "La 90%"}, {"frequency_cm-1": 103, "symmetry": "E1u", "allowed_in": "infrared", "gruneisen_parameter": 2.3, "slope_cm-1_per_GPa": 4.3, "kinetic_energy_and_motion": "La 69%, Bi 31%"}, {"frequency_cm-1": 105, "symmetry": "B1u", "allowed_in": "neither Raman nor infrared", "gruneisen_parameter": 2.4, "slope_cm-1_per_GPa": 4.5, "kinetic_energy_and_motion": "La 76%, Bi 24%"}, {"frequency_cm-1": 111, "symmetry": "B2g", "allowed_in": "neither Raman nor infrared", "gruneisen_parameter": 2.3, "slope_cm-1_per_GPa": 4.6, "kinetic_energy_and_motion": "La 84%, Bi 16%"}, {"frequency_cm-1": 113, "symmetry": "E1g", "allowed_in": "Raman", "gruneisen_parameter": 2.2, "slope_cm-1_per_GPa": 4.5, "kinetic_energy_and_motion": "La 83%, Bi 17%"}, {"frequency_cm-1": 119, "symmetry": "B2u", "allowed_in": "neither Raman nor infrared", "gruneisen_parameter": 1.9, "slope_cm-1_per_GPa": 4.0, "kinetic_energy_and_motion": "La 59%, Bi 41%"}, {"frequency_cm-1": 120, "symmetry": "E1u", "allowed_in": "infrared", "gruneisen_parameter": 2.0, "slope_cm-1_per_GPa": 4.4, "kinetic_energy_and_motion": "La 68%, Bi 32%"}, {"frequency_cm-1": 121, "symmetry": "E2g", "allowed_in": "Raman", "gruneisen_parameter": 1.8, "slope_cm-1_per_GPa": 3.9, "kinetic_energy_and_motion": "La 67%, Bi 33%"}, {"frequency_cm-1": 123, "symmetry": "A2g", "allowed_in": "neither Raman nor infrared", "gruneisen_parameter": 2.2, "slope_cm-1_per_GPa": 4.8, "kinetic_energy_and_motion": "La 62%, Bi 38%"}, {"frequency_cm-1": 150, "symmetry": "A2u", "allowed_in": "infrared", "gruneisen_parameter": 2.0, "slope_cm-1_per_GPa": 5.5, "kinetic_energy_and_motion": "Mg 95%; stretches Mg–Bi"}, {"frequency_cm-1": 166, "symmetry": "E2u", "allowed_in": "neither Raman nor infrared", "gruneisen_parameter": 2.2, "slope_cm-1_per_GPa": 6.6, "kinetic_energy_and_motion": "Mg 92%; stretches Mg–Bi"}, {"frequency_cm-1": 179, "symmetry": "E1u", "allowed_in": "infrared", "gruneisen_parameter": 2.15, "slope_cm-1_per_GPa": 6.8, "kinetic_energy_and_motion": "Mg 92%; stretches Mg–Bi"}, {"frequency_cm-1": 234, "symmetry": "B1u", "allowed_in": "neither Raman nor infrared", "gruneisen_parameter": 1.77, "slope_cm-1_per_GPa": 7.4, "kinetic_energy_and_motion": "Mg 98%; stretches Mg–Bi"}], "bulk_modulus_GPa": 56, "percent_change_of_axes_for_1_percent_of_volume": {"a": 0.32, "c": 0.36}}, "ground_state": {"method": "r²SCAN+rVV10", "program": "dft", "energy_above_hull_meV_per_atom": 46, "magnetic_order": "none"}, "notes_on_the_results": {"notes": ["If it's really a metal, free electrons largely hide the infrared lines.", "A separate calculation of its harmonic spectrum, by frozen waves, found no imaginary mode at its own wavevectors."]}, "run_times": {"this_property": ["r²SCAN+rVV10 relaxation in a fixed cell, 5 runs (18 atoms, 200 k-points): from 18 s (1 step) to 24 s (2 steps) on 16 vCPUs, summing to 1.8 min.", "r²SCAN+rVV10 finite-difference Γ-point phonons with their ground state, 3 runs (18 atoms, 200 k-points): 8.2 to 9.9 min each on 16 vCPUs (AMD EPYC), summing to 28 min.", "Together these used 7.9 vCPU-hours."]}}